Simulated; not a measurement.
{"formula": "Ba4Ru3O10", "space_group": "Cmce", "property": "infrared spectrum", "method": {"name": "PBEsol+U (U = 3.5 eV on Ru), from the harmonic vibrations at Γ and the Born charges", "program": "dft", "known_error": "In our tests of r²SCAN on 200 measured infrared and Raman lines of 41 crystals, half of the frequencies were within 1.6% and nine in ten within 7%, soft ones worst, but no intensity was compared with a measurement; none of those tests was in PBEsol+U."}, "notes": ["By symmetry, the optical modes are 14Ag + 10B1g + 9B2g + 15B3g, seen in Raman spectra alone; 16B1u + 15B2u + 10B3u, seen in infrared spectra alone; and 10Au, seen in neither.", "The lines are at their harmonic, transverse frequencies. Stability away from Γ wasn't calculated. Only some are described one by one, mostly the strongest. Intensities are areas, averaged over directions and for a mole of the formula as it's written. A relative one has the largest as 100, and is null where symmetry forbids the line. Brackets give the direction of the field that is absorbed. Only the main shares of the kinetic energy are given. A line with no motion named may still stretch bonds.", "The remaining notes are on the crystal's structure and ground state.", "r²SCAN can choose the wrong magnetic order, or give one to a crystal that really has none."], "caution": "The crystal's structure or ground state is in some doubt; see the notes after the results.", "values": {"infrared_active_lines": 41, "strongest_line_cm-1": 632, "its_intensity_km_per_mol": 14803, "total_intensity_km_per_mol": 42934, "highest_polar_longitudinal_frequency_cm-1": 745, "lines": [{"frequency_cm-1": 52, "symmetry": "B1u (∥ c)", "relative_intensity": 1, "raman_active": false, "kinetic_energy": "Ba 66%, Ru 18%, O 15%"}, {"frequency_cm-1": 218, "symmetry": "B1u (∥ c)", "relative_intensity": 22, "raman_active": false, "kinetic_energy": "O 78%, Ru 22%"}, {"frequency_cm-1": 252, "symmetry": "B1u (∥ c)", "relative_intensity": 13, "raman_active": false, "kinetic_energy": "Ru 59%, O 40%"}, {"frequency_cm-1": 498, "symmetry": "B1u (∥ c)", "relative_intensity": 15, "raman_active": false, "kinetic_energy": "O 82%, Ru 18%", "motion": "stretches Ru–O"}, {"frequency_cm-1": 528, "symmetry": "B3u (∥ a)", "relative_intensity": 17, "raman_active": false, "kinetic_energy": "O 81%, Ru 19%", "motion": "stretches Ru–O"}, {"frequency_cm-1": 538, "symmetry": "B1u (∥ c)", "relative_intensity": 22, "raman_active": false, "kinetic_energy": "O 81%, Ru 19%", "motion": "stretches Ru–O"}, {"frequency_cm-1": 569, "symmetry": "B2u (∥ b)", "relative_intensity": 13, "raman_active": false, "kinetic_energy": "O 92%", "motion": "stretches Ru–O"}, {"frequency_cm-1": 632, "symmetry": "B1u (∥ c)", "relative_intensity": 100, "raman_active": false, "kinetic_energy": "O 93%", "motion": "stretches Ru–O"}, {"frequency_cm-1": 651, "symmetry": "B3u (∥ a)", "relative_intensity": 12, "raman_active": false, "kinetic_energy": "O 98%", "motion": "stretches Ru–O"}, {"frequency_cm-1": 746, "symmetry": "B3g", "relative_intensity": null, "raman_active": true, "kinetic_energy": "O 96%", "motion": "stretches Ru–O"}], "all_absorbing_lines_cm-1": [52, 59, 62, 91, 93, 97, 103, 115, 120, 122, 133, 139, 141, 155, 198, 202, 218, 252, 257, 268, 294, 295, 308, 316, 335, 359, 365, 414, 424, 428, 453, 462, 498, 518, 528, 538, 569, 583, 603, 632, 651], "their_relative_intensities": [1, 0, 0, 3, 0, 0, 1, 0, 0, 1, 3, 5, 0, 1, 1, 3, 22, 13, 0, 3, 0, 1, 2, 1, 0, 1, 0, 8, 2, 0, 11, 3, 15, 9, 17, 22, 13, 10, 8, 100, 12]}, "structure": {"cell": {"a": 5.779, "b": 13.271, "c": 13.104}, "sites": [["Ba", "8f", 0, 0.0352, 0.3619], ["Ba", "8f", 0, 0.2385, 0.111], ["Ru", "4a", 0, 0, 0], ["Ru", "8f", 0, 0.1241, 0.8509], ["O", "8e", 0.25, 0.3776, 0.25], ["O", "8f", 0, 0.0338, 0.1533], ["O", "8f", 0, 0.2319, 0.3537], ["O", "16g", 0.2295, 0.1114, 0.9638]], "relaxed_in": "r²SCAN", "starting_structure": "a calculated one from the Materials Project"}, "ground_state": {"method": "r²SCAN", "program": "dft", "energy_above_hull_meV_per_atom": 0, "magnetic_order": "antiferromagnetic"}, "notes_on_the_results": {"notes": ["Perturbation theory here doesn't take r²SCAN with spin, so the crystal was relaxed again in PBEsol+U, with a U of 3.5 eV on Ru. These results are for that crystal, and the structure that is given is the one from which it began. The new cell is 2.6% smaller, and its gap on the k-mesh is 0.83 eV.", "The Born charges, as means over directions and each element's atoms, are 3.05 for Ba, 4.72 for Ru and −2.64 for O.", "The remaining notes are on the crystal's structure and ground state.", "Without a U, the gap in r²SCAN of a compound with moments on an open d shell can be several times too narrow.", "The ground state leaves out spin–orbit coupling, which is strong on Ru, and can change or remove the moments, and with them the order and any gap."]}, "run_times": {"this_property": ["PBEsol+U single point, 2 runs (34 atoms, 24 k-points, spin-polarised): 73 to 74 s each on 4 vCPUs (AMD EPYC).", "PBEsol+U single point, 2 runs (34 atoms, spin-polarised): 62 s (96 k-points) and 63 s (80 k-points) on 16 vCPUs (AMD EPYC).", "PBEsol+U search for the lowest filling of the orbitals (34 atoms, 12 k-points, spin-polarised, light settings): 8.0 min on 4 vCPUs (AMD EPYC).", "PBEsol+U relaxation (34 atoms, 48 k-points, spin-polarised, 10 steps): 4.8 min on 16 vCPUs (AMD EPYC).", "PBEsol+U single point with band energies, 2 runs (34 atoms, 80 k-points, spin-polarised): 47 s (bands at 21 k-points) and 86 s (bands at 72 k-points) on 16 vCPUs (AMD EPYC).", "PBEsol+U DFPT Γ-point phonons, permittivity and Born charges with their ground state (34 atoms, 48 k-points, 256-point k-mesh for the field's response in a reduced basis, spin-polarised): 92 min on 32 vCPUs (AMD EPYC).", "Together these used 52 vCPU-hours."]}}